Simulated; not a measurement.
{"formula": "Rb2PbO3", "space_group": "Pnma", "property": "point defect", "of": {"defect": "Cr on Pb's site"}, "method": {"name": "HSE06 supercell at one k-point, with the atoms held where r²SCAN left them after a search in PBEsol, and corrected for its size", "program": "VASP 6.6.1, with our DFT code for the band gap and the permittivities, and pydefect 0.10.1 for the correction", "known_error": "Twelve levels of V to Ni in five semiconductors, none an oxide or halide, lay 0.2 eV too near the valence band on average and up to 0.75."}, "notes": ["Charges from +2 to 0 were calculated, in a supercell of 48 atoms whose images lie 9.6 Å apart. There, at one mean-value k-point, away from Γ, VASP relaxed 16 defect structures with PBEsol, and then, with r²SCAN, the best at each charge that the defect held. A relaxation stops, often at its first step in the second functional, once it is predicted to gain under 4 meV more in the first or 8 meV in the second, and that gain is counted. One that runs out of steps may have up to 50 meV left. The size correction (after Kumagai and Oba) uses a static permittivity of 7.5 to 12.8 by axis.", "Only the nearest neighbours are listed, so longer bonds may be left out.", "In such a compound of Pb, HSE06's gap may be too wide as well as too narrow, and the levels' depths err with it.", "The remaining notes are on the crystal's structure and ground state.", "The gap in r²SCAN is typically 20 to 30% too narrow, by our tests."], "caution": "Some of these results are doubtful; see the notes after them.", "structure": {"cell": {"a": 6.061, "b": 10.911, "c": 7.392}, "sites": [["Rb", "8d", 0.2346, 0.087, 0.1076], ["Pb", "4c", 0.2657, 0.25, 0.6571], ["O", "4c", 0.3376, 0.25, 0.3885], ["O", "8d", 0.0068, 0.1201, 0.7289]], "relaxed_in": "r²SCAN", "starting_structure": "a measured one from the Crystallography Open Database"}, "values": {"host_band_gap_eV": 2.74, "stable_charges": null, "transition_levels": [{"charges": "+2/+1", "above_valence_band_eV": null, "below_conduction_band_eV": null}, {"charges": "+1/0", "above_valence_band_eV": 2.56, "below_conduction_band_eV": 0.18}]}, "ground_state": {"method": "r²SCAN", "program": "our DFT code", "energy_above_hull_meV_per_atom": 0, "magnetic_order": "none"}, "notes_on_the_results": {"notes": ["VASP then ran HSE06 on three of the defect's structures and on the perfect cell, with the atoms held. Those are the states that were stable in r²SCAN or might become so, with any other spin that lay lowest in PBEsol but that neither of the two could hold, and the hybrid hasn't tested any other charge. The valence-band top is the perfect cell's highest level, moved by r²SCAN's step from its k-point to the true top, and the gap of 2.7 eV is HSE06's by our DFT code. These values leave out spin–orbit coupling, which hardly changes the ground state's gap.", "The study in r²SCAN has these doubts. At a charge of +2, but for the move of the valence-band top to HSE06's, holes are bound hardly more deeply than in the perfect crystal, if at all, and may lie on the host. So that charge isn't counted. Whether a charge more positive than +1 is stable isn't known, since that turns on an energy that this method can't give. The hybrid ran only on its structures, so a level beside a charge of +2 isn't settled here either.", "As the Fermi level rises through the gap, the defect's charge seems to go from +2 to +1, then 0. (+2/+1) isn't settled, and came out 0.05 eV above the valence-band top and 2.69 eV below the conduction-band bottom. (+1/0) lies 2.56 eV above the valence-band top and 0.18 eV below the conduction-band bottom. No negative state was found to be stable in the gap.", "Counting from the valence-band top, the study from r²SCAN's energies, in the same gap, has (+2/+1) at 0.39 eV; (+1/0) at 2.12 eV. Not all of that study's levels are settled.", "At a charge of +2, it has 5 O at 1.62 to 1.97 Å, where Pb had 5 O at 2.03 to 2.20 Å. At a charge of +1, with one unpaired electron and 72% of the atoms' spin on one Cr, it has 5 O at 1.63 to 1.85 Å, where Pb had 5 O at 2.03 to 2.20 Å. At a charge of 0, it has 5 O at 1.64 to 1.84 Å, where Pb had 5 O at 2.03 to 2.20 Å.", "At a charge of 0, HSE06 leaves a force of 1.0 eV/Å, net of any in the perfect cell, on an atom, so that state might gain up to some tenths of an eV by relaxing.", "Where Cr has a partly filled d or f shell, its levels are less sure, since its structures and spins come from semilocal functionals, and a hybrid too can misplace such a shell. No run was made at a negative charge, since the search stops where PBEsol shows no level of the defect's own for more electrons, so such a state isn't ruled out. That near the valence-band top, and at so high a charge, (+2/+1) may not lie in the gap at all, given the error of the correction for the cell's size."]}, "run_times": {"this_property": ["Our DFT code, r²SCAN single point (24 atoms, 24 k-points): 15 s on 4 vCPUs (Intel Xeon).", "Our DFT code, HSE06 single point with band energies (24 atoms, 24 k-points, bands at 1 k-point): 97 s on 16 vCPUs (AMD EPYC).", "Our DFT code, r²SCAN single point with band energies (24 atoms, 54 k-points, bands at 4 k-points): 31 s on 4 vCPUs (Intel Xeon).", "Our DFT code, r²SCAN DFPT Γ-point phonons, permittivity and Born charges with their ground state (24 atoms, 36 k-points, further k-points of its own for the field's response): 3.9 min on 16 vCPUs (Intel Xeon).", "pydefect, finite-size charge corrections, 14 runs: 2 to 4 s each on 4 vCPUs, summing to 44 s.", "Its runs, timed or not, include those on the perfect crystal, and the semilocal search for the defect's structures."]}}